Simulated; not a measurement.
{"material": "amorphous SiO₂/largely crystalline HfO₂ with an oxide layer of 75% Ta and 25% Be", "family": "dipole layers between amorphous silica and largely crystalline hafnia", "design": {"dopant": "Ta", "codopant": "Be", "share": 25}, "added_cations_1e14_per_cm2": {"Be": 1.81, "Ta": 5.44}, "method": "Learned potentials made this structure. NEP89 quenched the two films, and PET-MAD relaxed them, and then, with every mass set to 25 u, melted the middle of the stack at 5000 K, held it at 3200 K for 4.5 ps, cooled it to 1400 K in 9 ps and then to 100 K, and relaxed it. r²SCAN at 500 eV (PAW, Γ point, dipole correction) then relaxed it for up to 12 steps, towards 0.12 eV/Å. Atoms tagged 0 stayed where the potentials put them, and those tagged 2 moved as one body. The undoped stacks' and crystalline oxides' values were calculated beforehand in the DFT code, with the same PAW files. A threshold shift is the vacuum step of a blank, which is the same stack with a layer of HfO₂, less this stack's.", "check_against_measurements": "This method missed its check: for six elements, differences between mean shifts were 0.32 V off, where 0.25 was allowed and predicting no change gives 0.44. That supports a large change's direction, and not its size. The other quantities are unchecked. No measured shift was compared for Be.", "limits": "There is no silicon channel, gate metal or fixed charge, and the layer was put at the interface by hand. The potentials have no explicit long-range electrostatics. PET-MAD's energies favour large dipoles more than r²SCAN's do, so it probably exaggerates differences between layers. The slab's free faces can set its gap. The melt's height is fixed by an assumed volume for each oxide, which the added thickness mostly repeats.", "note": "This is one small glass. Its step scatters from glass to glass by 0.6 to 1.2 V, depending on the layer, so only the mean of many is a prediction. A state's shares are as the DFT code divides it among the atoms, and another division would give other shares.", "zero_of_the_shifts": "The blank only adds HfO₂ to HfO₂, which should shift nothing, yet its vacuum step lies 0.26 ± 0.05 V from that of the stack with no layer, for an unknown cause. So the zero of these shifts is unsure by about that much, and those from the blank were mostly more negative than the measured ones. This layer's mean shift is negative from the blank and positive from the stack with no layer, so the calculation doesn't show which way it moves a threshold.", "threshold_shift_of_all_cells_V": {"mean": -0.051, "standard_error": 0.069, "cells": 128, "mean_from_the_stack_with_no_layer": 0.214}, "r2SCAN": {"vacuum_step_hafnia_less_silica_eV": -0.76, "slab_gap_eV": 4.045, "highest_filled_state_shares": {"Si": 0.0, "O": 0.95, "Hf": 0.04, "Be": 0.0, "Ta": 0.01}, "lowest_empty_state_shares": {"Si": 0.01, "O": 0.34, "Hf": 0.05, "Be": 0.0, "Ta": 0.6}, "threshold_shift_V": -0.78, "largest_force_left_eV_per_angstrom": 0.091, "dopants": {"Be": {"effective_coordination_number": 3.47, "oxygen_bond_angstrom": 1.595, "share_of_its_oxygens_on_Si": 0.14, "share_of_its_oxygens_on_Hf": 0.86}, "Ta": {"effective_coordination_number": 5.17, "oxygen_bond_angstrom": 1.96, "share_of_its_oxygens_on_Si": 0.24, "share_of_its_oxygens_on_Hf": 0.59}}, "Si_O_Si_bridges": 44, "oxygens_on_one_Si": 8, "O_O_bonds": 0}, "structure_from_the_learned_potentials": {"cell_angstrom": [10.5, 10.5, 30.0], "elements": "Si O Si O O O O Si Si Si O Si Si O O O O O Si O O O Si Si O O Si O O Si Si O Si O O O O O Si O O Si O O O O O Si Si O O O O Si Si O O O O O O Si Si O O O O Si O Si O O O Hf Hf O Hf Hf O Hf Hf O O O O O O O O O Hf Hf Hf O O O O O O O Hf Hf Hf Hf O O O O Hf O O O Hf O O Hf O O O O O Hf O O O O O Hf O O O O Hf O Hf Hf Hf Hf O O O O O Hf O O Be O O Ta Ta O O O O Ta O O O O O Ta O O O Ta Be O Ta", "tags": "1111100100001101100111010101011000010011100001010010110000011100101110112221112112112111112221111212111212121111121222121121221211121111121112211111111111111111111111111", "positions_angstrom": [[6.484, 6.878, 10.002], [8.377, 9.878, 12.296], [2.079, 4.174, 10.852], [3.355, 0.812, 12.579], [7.194, 0.248, 10.15], [4.228, 0.771, 6.315], [3.615, 0.023, 8.67], [10.147, 5.867, 10.365], [8.544, 1.323, 6.431], [1.654, 8.799, 6.935], [7.317, 7.693, 6.412], [6.32, 3.353, 6.467], [7.698, 4.452, 11.044], [7.058, 3.131, 10.389], [10.498, 6.438, 8.856], [6.699, 5.717, 11.115], [8.939, 4.855, 10.078], [3.289, 8.769, 6.766], [4.272, 9.977, 7.285], [7.064, 8.226, 10.619], [0.601, 10.386, 12.505], [4.326, 7.379, 13.645], [1.027, 1.058, 6.146], [5.722, 2.972, 9.496], [3.034, 5.487, 8.332], [4.7, 2.034, 10.382], [7.544, 6.204, 7.055], [10.013, 6.793, 11.694], [8.376, 9.32, 8.295], [4.022, 2.142, 11.867], [8.963, 3.014, 13.388], [3.107, 3.1, 7.441], [0.102, 6.146, 7.277], [7.594, 2.522, 5.882], [7.888, 10.376, 6.015], [9.393, 1.837, 12.359], [9.104, 5.886, 6.748], [1.35, 9.315, 8.477], [2.1, 10.406, 11.887], [9.766, 0.222, 10.252], [0.673, 4.829, 11.327], [2.081, 4.222, 7.976], [1.308, 1.248, 7.752], [0.946, 4.78, 6.969], [2.177, 1.953, 5.368], [2.659, 3.031, 11.774], [8.712, 1.345, 8.075], [7.006, 9.663, 11.395], [7.343, 9.203, 7.015], [6.665, 4.953, 6.475], [5.136, 2.738, 12.875], [1.139, 9.95, 5.888], [5.685, 9.746, 12.294], [4.042, 5.653, 9.564], [8.544, 0.18, 9.199], [5.803, 9.532, 7.407], [6.145, 2.661, 7.946], [0.892, 7.412, 6.627], [7.179, 6.339, 8.634], [8.232, 4.202, 12.527], [1.584, 3.648, 9.402], [9.652, 0.316, 11.895], [2.012, 0.276, 8.863], [4.918, 3.121, 5.63], [3.118, 5.414, 10.87], [10.025, 1.533, 5.786], [1.906, 0.597, 10.425], [4.987, 3.515, 14.306], [5.044, 4.419, 9.407], [3.613, 2.255, 6.141], [4.886, 7.014, 9.676], [5.58, 6.996, 15.76], [2.07, 9.659, 22.783], [9.076, 7.988, 23.913], [0.337, 5.551, 22.305], [8.796, 7.071, 18.401], [9.014, 2.614, 21.666], [7.263, 5.547, 18.661], [9.086, 4.562, 22.81], [5.821, 8.747, 16.789], [5.667, 8.15, 20.289], [7.327, 6.743, 24.041], [3.499, 4.187, 14.31], [7.248, 1.128, 21.481], [5.574, 1.596, 23.487], [0.302, 6.087, 20.259], [9.261, 10.044, 18.657], [5.56, 1.986, 19.597], [5.704, 7.284, 18.427], [5.645, 9.988, 19.255], [3.817, 0.26, 23.32], [7.318, 0.26, 23.332], [5.574, 7.996, 23.907], [7.52, 9.069, 20.414], [6.948, 2.023, 17.46], [5.508, 4.612, 18.824], [4.313, 4.791, 16.683], [3.829, 9.182, 24.623], [3.844, 9.064, 20.61], [9.077, 1.592, 23.503], [0.361, 0.78, 19.374], [3.641, 5.905, 18.305], [3.849, 0.447, 19.47], [3.837, 5.554, 22.303], [3.814, 6.395, 20.333], [2.076, 1.596, 23.485], [8.84, 4.367, 19.067], [2.065, 7.089, 22.106], [5.159, 3.008, 17.62], [3.922, 1.086, 21.489], [9.023, 1.731, 19.812], [0.157, 8.082, 16.479], [2.106, 2.677, 21.755], [5.587, 4.568, 22.8], [7.296, 6.436, 20.447], [0.316, 0.258, 23.33], [5.567, 7.088, 22.101], [3.826, 6.741, 24.044], [7.927, 2.518, 14.493], [0.322, 9.178, 24.632], [4.07, 9.47, 17.371], [7.315, 0.676, 19.244], [7.316, 9.181, 24.632], [3.827, 3.65, 21.317], [2.086, 4.566, 22.802], [0.327, 6.737, 24.05], [7.323, 3.677, 21.267], [7.342, 5.552, 22.303], [0.332, 3.657, 21.097], [3.51, 1.973, 17.886], [0.081, 5.389, 17.273], [5.576, 9.661, 22.771], [2.175, 8.967, 16.92], [0.28, 8.938, 20.506], [7.021, 1.081, 15.618], [9.113, 7.936, 20.203], [5.584, 2.652, 21.665], [2.073, 7.991, 23.912], [2.846, 9.011, 12.145], [9.531, 6.339, 14.555], [0.348, 1.105, 21.482], [9.079, 7.085, 22.105], [9.07, 9.655, 22.786], [2.117, 8.129, 20.302], [2.232, 7.44, 18.468], [2.194, 1.861, 19.897], [6.502, 5.776, 15.559], [5.818, 4.92, 14.465], [0.57, 2.671, 18.369], [9.383, 9.669, 16.743], [0.201, 4.52, 18.941], [5.34, 2.472, 15.505], [2.938, 9.392, 14.962], [8.162, 8.154, 16.14], [7.647, 5.502, 16.581], [4.19, 9.223, 13.589], [7.27, 10.143, 17.246], [10.338, 3.846, 13.804], [1.828, 6.088, 13.889], [5.696, 9.966, 15.043], [2.059, 9.977, 19.003], [0.202, 5.658, 13.272], [0.667, 10.429, 16.971], [2.945, 6.898, 16.303], [2.321, 4.427, 18.744], [9.333, 6.641, 16.439], [2.259, 2.774, 18.561], [8.908, 0.313, 15.39], [3.865, 5.99, 14.965]]}, "structure_after_r2SCAN": {"cell_angstrom": [10.5, 10.5, 30.0], "elements": "Si O Si O O O O Si Si Si O Si Si O O O O O Si O O O Si Si O O Si O O Si Si O Si O O O O O Si O O Si O O O O O Si Si O O O O Si Si O O O O O O Si Si O O O O Si O Si O O O Hf Hf O Hf Hf O Hf Hf O O O O O O O O O Hf Hf Hf O O O O O O O Hf Hf Hf Hf O O O O Hf O O O Hf O O Hf O O O O O Hf O O O O O Hf O O O O Hf O Hf Hf Hf Hf O O O O O Hf O O Be O O Ta Ta O O O O Ta O O O O O Ta O O O Ta Be O Ta", "tags": "1111100100001101100111010101011000010011100001010010110000011100101110112221112112112111112221111212111212121111121222121121221211121111121112211111111111111111111111111", "positions_angstrom": [[6.47, 6.893, 9.99], [8.318, 9.912, 12.272], [2.026, 4.187, 10.837], [3.305, 0.839, 12.544], [7.173, 0.272, 10.104], [4.228, 0.771, 6.315], [3.615, 0.023, 8.67], [10.098, 5.862, 10.333], [8.544, 1.323, 6.431], [1.654, 8.799, 6.935], [7.317, 7.693, 6.412], [6.32, 3.353, 6.467], [7.693, 4.474, 10.998], [7.022, 3.136, 10.417], [10.498, 6.438, 8.856], [6.697, 5.738, 11.101], [8.911, 4.838, 9.99], [3.289, 8.769, 6.766], [4.272, 9.977, 7.285], [7.048, 8.249, 10.587], [0.549, 10.445, 12.508], [4.213, 7.452, 13.461], [1.027, 1.058, 6.146], [5.706, 2.972, 9.492], [3.034, 5.487, 8.332], [4.653, 2.025, 10.325], [7.544, 6.204, 7.055], [9.926, 6.809, 11.624], [8.376, 9.32, 8.295], [3.97, 2.158, 11.804], [8.938, 3.083, 13.372], [3.107, 3.1, 7.441], [0.102, 6.146, 7.277], [7.594, 2.522, 5.882], [7.888, 10.376, 6.015], [9.331, 1.879, 12.36], [9.104, 5.886, 6.748], [1.35, 9.315, 8.477], [2.026, 10.462, 11.846], [9.743, 0.243, 10.266], [0.614, 4.831, 11.3], [2.081, 4.222, 7.976], [1.308, 1.248, 7.752], [0.946, 4.78, 6.969], [2.177, 1.953, 5.368], [2.594, 3.017, 11.726], [8.712, 1.345, 8.075], [6.969, 9.692, 11.342], [7.343, 9.203, 7.015], [6.665, 4.953, 6.475], [5.083, 2.818, 12.766], [1.139, 9.95, 5.888], [5.617, 9.811, 12.174], [4.029, 5.653, 9.574], [8.544, 0.18, 9.199], [5.803, 9.532, 7.407], [6.145, 2.661, 7.946], [0.892, 7.412, 6.627], [7.179, 6.339, 8.634], [8.322, 4.3, 12.457], [1.552, 3.657, 9.384], [9.592, 0.359, 11.904], [2.012, 0.276, 8.863], [4.918, 3.121, 5.63], [3.084, 5.409, 10.864], [10.025, 1.533, 5.786], [1.854, 0.67, 10.397], [4.88, 3.66, 14.152], [5.037, 4.425, 9.41], [3.613, 2.255, 6.141], [4.87, 7.015, 9.673], [5.429, 7.156, 15.588], [1.905, 9.826, 22.558], [8.911, 8.155, 23.688], [0.172, 5.718, 22.08], [8.623, 7.261, 18.192], [8.851, 2.788, 21.449], [7.108, 5.719, 18.46], [8.921, 4.729, 22.586], [5.652, 8.897, 16.627], [5.503, 8.34, 20.093], [7.162, 6.91, 23.816], [3.387, 4.298, 14.116], [7.085, 1.306, 21.259], [5.41, 1.763, 23.263], [0.141, 6.258, 20.036], [9.112, 10.216, 18.454], [5.379, 2.163, 19.389], [5.534, 7.468, 18.236], [5.484, 10.169, 19.052], [3.652, 0.427, 23.095], [7.154, 0.427, 23.107], [5.409, 8.163, 23.682], [7.364, 9.265, 20.21], [6.8, 2.168, 17.296], [5.358, 4.795, 18.624], [4.155, 4.943, 16.49], [3.664, 9.349, 24.398], [3.678, 9.244, 20.393], [8.912, 1.759, 23.278], [0.199, 0.996, 19.136], [3.477, 6.082, 18.106], [3.677, 0.611, 19.247], [3.672, 5.722, 22.078], [3.651, 6.567, 20.118], [1.911, 1.763, 23.26], [8.676, 4.541, 18.865], [1.9, 7.256, 21.882], [5.004, 3.168, 17.455], [3.745, 1.256, 21.273], [8.864, 1.914, 19.588], [0.005, 8.241, 16.289], [1.945, 2.844, 21.536], [5.422, 4.736, 22.575], [7.135, 6.627, 20.233], [0.151, 0.425, 23.106], [5.402, 7.255, 21.876], [3.662, 6.908, 23.819], [7.795, 2.682, 14.403], [0.157, 9.345, 24.407], [3.902, 9.652, 17.209], [7.161, 0.833, 19.06], [7.151, 9.348, 24.407], [3.663, 3.824, 21.098], [1.921, 4.733, 22.577], [0.162, 6.904, 23.825], [7.156, 3.85, 21.044], [7.177, 5.719, 22.078], [0.168, 3.834, 20.862], [3.339, 2.159, 17.663], [-0.075, 5.563, 17.074], [5.411, 9.828, 22.546], [2.018, 9.131, 16.728], [0.107, 9.098, 20.337], [6.857, 1.233, 15.468], [8.947, 8.118, 19.997], [5.413, 2.826, 21.45], [1.908, 8.158, 23.687], [2.769, 9.061, 11.988], [9.368, 6.45, 14.387], [0.187, 1.287, 21.259], [8.915, 7.252, 21.88], [8.905, 9.822, 22.561], [1.941, 8.315, 20.1], [2.065, 7.62, 18.27], [2.035, 2.048, 19.67], [6.363, 5.957, 15.365], [5.709, 5.057, 14.295], [0.413, 2.851, 18.134], [9.224, 9.826, 16.542], [0.041, 4.692, 18.738], [5.196, 2.618, 15.36], [2.821, 9.478, 14.788], [8.01, 8.32, 15.912], [7.494, 5.672, 16.391], [4.11, 9.298, 13.449], [7.118, 10.285, 17.054], [10.306, 3.883, 13.839], [1.708, 6.186, 13.814], [5.531, 10.1, 14.874], [1.87, 10.154, 18.812], [0.091, 5.686, 13.214], [0.509, 10.597, 16.755], [2.815, 7.056, 16.138], [2.16, 4.602, 18.543], [9.175, 6.812, 16.252], [2.097, 2.965, 18.341], [8.739, 0.457, 15.183], [3.712, 6.107, 14.81]]}, "run_times": ["melt and quench of 2 cells with the learned potential PET-MAD, 64 runs (169 atoms): 2,091 to 5,476 s each on 4 vCPUs (AMD EPYC, Intel Xeon).", "r²SCAN relaxation, 128 runs (169 atoms): 141 to 1,250 s each on 16 vCPUs (AMD EPYC, Intel Xeon).", "HSE06 single point, 4 runs (169 atoms): 439 to 1,078 s each on 16 vCPUs (AMD EPYC, Intel Xeon)."]}